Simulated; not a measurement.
{"formula": "SrCoGe2", "space_group": "Cmcm", "property": "magnetic ground state among collinear orders", "method": {"name": "r²SCAN", "program": "dft", "known_error": "On metals of V to Ni other than oxides and halides in our tests, it told rightly whether a magnet has a net moment or is an antiferromagnet in 82 of 96, made strong magnets' net moments 14% too large on average, and gave moments to 13 of 22 that have no magnetic order. Its competing phases and elements may have used any of our builds. Put on one zero, their energies agreed within 0.13 meV per atom in nine of ten, but about one magnetic run in fifty ended in another state."}, "notes": ["The moments are spins alone, and a site's is that within a sphere whose radius is about 0.4 of its atom's shortest bond.", "r²SCAN puts the magnetic metals Cr, Fe and Co too low in energy beside many of their compounds, so one that has been made can seem unstable, most of all where that element is among its competing phases.", "Plain r²SCAN's moments in the antiferromagnetic metals that we tested were about right where the measured ones are large, but 1 to 2 μB too high where those are about 2 μB or less. Plain r²SCAN also gives moments, small or large, to many metals that have no magnetic order."], "caution": "Some of these results are doubtful; see the notes after them.", "structure": {"cell": {"a": 4.455, "b": 16.88, "c": 4.193}, "sites": [["Sr", "4c", 0, 0.1062, 0.25], ["Co", "4c", 0, 0.316, 0.25], ["Ge", "4c", 0, 0.454, 0.25], ["Ge", "4c", 0, 0.75, 0.25]], "relaxed_in": "r²SCAN", "starting_structure": "a calculated one from the Alexandria database"}, "values": {"magnetic_order": "antiferromagnetic", "kind_of_order_is_decided_in_this_method": true, "net_moment_μB_per_formula_unit": 0.0, "site_moments_μB": {"Co": [0.73, -0.73]}, "list_of_orders": [{"order": "the ground state's order (spins opposed in half of the Co–Co pairs at 3.77 Å, none at 4.19 Å and all at 4.45 Å)", "energy_meV_per_magnetic_atom": -6.5}, {"order": "spins opposed in half of the Co–Co pairs at 3.77 Å, all at 4.19 Å and none at 4.45 Å", "energy_meV_per_magnetic_atom": -5.1}, {"order": "spins opposed in half of the Co–Co pairs at 3.77 Å, all at 4.19 Å and all at 4.45 Å", "energy_meV_per_magnetic_atom": -3.6}, {"order": "spins opposed in half of the Co–Co pairs at 3.77 Å, all at 4.19 Å and half at 4.45 Å", "energy_meV_per_magnetic_atom": -2.7}, {"order": "no moments", "energy_meV_per_magnetic_atom": 0}]}, "ground_state": {"method": "r²SCAN", "program": "dft", "energy_above_hull_meV_per_atom": 61}, "notes_on_the_results": {"notes": ["By their coarse meshes of k-points, the list's energies can be several meV off.", "Spins are opposed in half of the Co–Co pairs at 3.78 Å and in none at 4.19 Å. The spins form (110) layers 1.6 to 2.7 Å apart, two up and two down. Only some starts reach its moments, and DFT often gives such a metal moments that the real one lacks, so this one's may not be real.", "This is the lowest state found from 12 collinear starts. The list's distances and energies, per Co, are from rougher runs with fewer k-points, on the structure relaxed from parallel spins. With the two compared states relaxed and with the full k-points, this state lies 8.4 meV per Co below the state without moments.", "In its magnetic order, a distortion strains the crystal by up to 0.3% and shifts atoms by up to 0.04 Å, which is averaged out in the structure that is given."]}}